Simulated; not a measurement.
{"film": "amorphous InGaZnO₄", "defect": "one H in an oxygen vacancy", "series": "Single H atoms in oxygen vacancies in amorphous InGaZnO₄, from site to site", "method": "Plane-wave PAW DFT in our DFT code, at the one k-point (¼, ¼, ¼) and at the film's own fixed lattice. r²SCAN found the structures, with the middle of a smooth cutoff at 330 eV in the searches and then at 540 eV. HSE06, DD-PBE0 and HISS are single points at those structures, at 510 eV. DD-PBE0 has 1/ε∞ = 0.276 of exact exchange, by the film's calculated ε∞, and HISS is a double range-separated hybrid. An even number of electrons was relaxed without spin, and then tested for a lower magnetic state in r²SCAN, but in the hybrids only at saddles with a narrow gap. \"HSE06, relaxed\" is no single point, but has each structure converged again in HSE06. At each charge DFT relaxed starting structures about the site, and for a full shell that stayed there a learned potential proposed more. The lowest form at the site was taken, which needn't be the lowest in the cell. Where hops were searched, it then settled, step by step, into any lower minimum that it reaches with its electrons kept, either over less than 0.2 eV or, if that minimum is no hop away, by a way no higher than its lowest hop. Values are for the settled form unless they say otherwise. Only forms with the H on metal were searched, and a hydroxyl beside trapped electrons may lie lower. Further electrons count as the defect's if a metal within 4.2 Å of the H has a good share of them, so their trap may be a new bond beside it. Some starts at −1 moved metals or an O by 1 to 3 Å to make room for one, and how fast such a form arises is unknown. The learned potential followed up only the first round of those starts, and only where that gave a new or lower form. A formation energy has the Fermi level at the conduction edge, counts O from ½O₂ and H from ½H₂ at rest, and has Kumagai and Oba's correction for a charge's images. A level (q/q′) is the Fermi level at which those charges tie. Levels are counted from the same method's conduction edge in the perfect cell, with its atoms at rest, so a negative one is in the gap and a positive one in the band. That edge is at Γ, from a 2×2×2 mesh. Electrons that spread over more than a quarter of the atoms are the band's, and give no value. Atoms' shares and charges, lengths and harmonic wavenumbers are r²SCAN's. A free energy adds the ideal gas and three modes for each atom that comes or goes, and no other change in the film's vibrations or edges. To see whether the glass itself had relaxed, each full shell's form was undone, with any missing O put back in the best of up to 25 holes. A form one hop away wasn't, and may include such a gain. It's the end of one of the lowest few hops, and others may end lower. In, Ga and Zn count as bonded to O within 2.65, 2.35 and 2.5 Å, and to H within 2.45, 2.2 and 2.25. A bond to O is broken or made if it passes that by 0.15 Å on both sides. Coordinates are in Å from the O, the vacant site, the H or the middle of two H.", "film's_making": "The film is modelled by 8 cubic, periodic and stoichiometric cells of 168 atoms, with no surface and no hydrogen of their own. A learned potential cooled each from a melt, at 10 K/ps from 1,900 to 700 K, at no pressure. r²SCAN relaxed the cells to zero pressure, though a cube keeps a shear stress of about 1 GPa, and aged them: it put a vacancy (neutral, and +2) or a proton at each O, or a hydride beside each metal atom, relaxed, undid that and relaxed again, and kept any form that was over 0.04 eV lower with no O–O or metal–metal bond. A wider search can still find lower ones. A sputtered or ALD film isn't made so, and its structure may differ.", "known_errors": "At 34 sites r²SCAN's search was repeated with twice the effort and another seed. Of their 60 forms, 49 kept their energy within 0.05 eV. Seven came out lower, by up to 0.4 eV (about 30% of r²SCAN's gap), and four higher, by up to 0.75. Forms in five compositions were relaxed again in cells eight times as large, in r²SCAN at the lower cutoff and with no new search. Some bare vacancies then gave their electrons to the band, and fell by 0.4 to 1.5 eV (30% of r²SCAN's gap or more), so the small cell can hold forms that a film wouldn't. They were all three neutral ones whose filled level lay within 0.3 eV of the conduction edge, three of 13 from there to 0.7, and seven of nine at +1 within 0.6, but none of 13 deeper forms. With electrons kept at the defect, 39 levels moved by 0.05 eV (root mean square; 4% of that gap), and 81 formation energies by 0.06, but 20 others, in which more than five atoms move over 0.5 Å, by 0.18 (15%). At the same structures, 16 r²SCAN levels differed in VASP by 0.04 eV, and 40 formation energies by 0.07 (root mean squares; 3 and 5% of the gap). From each method's conduction edge, 29 levels lay on average 0.57 eV higher in r²SCAN than in the RPA with G₀W₀'s edge, and 0.40 higher in HSE06 (19 and 14% of G₀W₀'s gap). DD-PBE0's and HISS's differed from the RPA's by 2 and 5% of it (root mean squares), though their gaps are 17% wider. Those tests were made before starts that rearrange the film were added at −1. With about twice the starts, that form's energy then stayed within 0.05 eV at 11 of 16 sites, fell at two, by up to 0.7 eV (about half of r²SCAN's gap), and rose at three, by up to 0.5. In cells eight times as large, 20 forms with two electrons trapped beside one H were relaxed again too. Five of the nine whose filled level lay over r²SCAN's conduction edge or within 0.3 eV of it gave them to the band, but none of 11 deeper ones. With their electrons kept, their levels moved by 0.05 eV (root mean square; 3% of r²SCAN's gap). ", "lab_check": "We found no measured thermodynamic level or formation energy of this defect in an amorphous film, so those and their trends with composition are unchecked. In crystalline ZnO, r²SCAN makes H on an O site a shallow donor, as is observed. Five of hydrogen's harmonic wavenumbers in crystalline ZnO and In₂O₃ were 5.3% from measured ones in r²SCAN (root mean square, with the stretches' anharmonicity taken out), which just misses our bar of 5%. This defect's two were 8% low and 5% high. HSE06's gap of amorphous InGaZnO₄ is 21% under measured ones, and DD-PBE0's and HISS's are 8 to 9% over.", "cell": {"atoms": "In24 Ga24 Zn24 O96", "side_Å": 12.92, "film's_density_g/cm³": 5.84}, "site": "cell 8, site 126 (Ga2Zn), an O that was chosen at random, apart from its cell's others", "that_O_in_the_perfect_film": {"its_metals_(and_how_many_O_each_has)": "Ga at 1.84 Å (4 O), Ga at 1.88 Å (4 O), Zn at 2.03 Å (4 O)", "Bader_charge_e": -1.33, "electron's_potential_energy_over_the_mean_at_O_eV": -0.08, "atoms_within_3.5_Å_xyz": "O 0.00 0.00 0.00; Ga 0.17 -1.39 -1.19; Ga 1.04 1.57 -0.08; Zn -1.73 1.03 -0.28; O -0.59 2.59 -0.21; In 1.31 -0.96 2.15; O 1.79 -2.12 -0.67; O 2.20 1.21 -1.50; O -0.42 0.15 2.89; O -2.78 -0.07 1.09; O -1.22 -2.60 -0.96; O 0.32 -0.89 -2.89; O 2.81 0.10 1.17; O -0.08 -2.42 1.87; O 1.49 2.39 1.50; O -2.93 0.15 -1.60"}, "cell's_gap_eV": {"r²SCAN": 1.45, "HSE06": 2.57, "DD-PBE0": 3.51, "HISS": 3.45, "HSE06, relaxed": 2.63}, "calculated_static_permittivity_in_the_correction": 13.1, "charges": [{"charge": "+1", "starting_structures": "28", "hydrogen_is": "H on metal", "hydrogen": [{"nearest_O_Å": 2.555, "its_metals": "Ga at 1.55 Å (3 O)", "Bader_charge_e": -0.36}], "from_the_chosen_site_Å": 0.22, "film's_change": {"furthest_move": "Zn by 2.09 Å", "move_over_0.5_Å": "1 Zn, 2 O and 2 Ga", "bonds_broken": "1 Ga–O and 2 Zn–O", "bonds_made": "2 Ga–O and 3 Zn–O"}, "atoms_within_3.5_Å_xyz": "H 0.00 0.00 0.00; Ga 0.23 -1.12 -1.05; O -0.58 2.26 -1.04; O -0.31 0.22 2.78; In 1.45 -0.92 2.22; O 1.89 -1.91 -0.89; O 0.22 -0.46 -2.80; O 0.05 -2.31 1.70; Ga 1.23 2.50 -0.68; O -1.10 -2.42 -1.09; Zn -1.18 1.02 -2.47; O -2.81 -0.19 1.05; O 2.89 0.18 1.15; O 1.50 2.65 1.13; O 2.37 1.45 -1.70; In -2.92 -1.48 -0.64; In -1.75 -1.32 2.55; O -2.86 0.11 -2.01", "H's_wavenumbers_cm⁻¹": [1959, 704, 571], "formation_energy_eV": {"r²SCAN": 3.09, "HSE06": 3.17, "DD-PBE0": 3.61, "HISS": 3.81, "HSE06, relaxed": 3.19}, "of_which_the_images'_correction_in_r²SCAN_eV": 0.09, "to_add_for_a_free_energy_eV": {"for its O, against 0.2 bar of O₂": {"100 °C": -0.4}, "for its H, against 0.05 bar of H₂": {"100 °C": 0.31}, "note": "Those two gases can't be in equilibrium together. In H₂, water sets a far lower potential for O, which wasn't calculated."}}, {"charge": "0", "starting_structures": "6, of which 6 gave electrons to the conduction band", "no_form": "r²SCAN found none here, and the hybrids weren't tried."}, {"charge": "−1", "starting_structures": "71, of which 44 gave electrons to the conduction band, 4 went to another place or bonding and 6 trapped their charge elsewhere in the film", "hydrogen_is": "H on metal", "hydrogen": [{"nearest_O_Å": 2.491, "its_metals": "Ga at 1.63 Å (4 O), In at 2.24 Å (5 O)", "Bader_charge_e": -0.47}], "trapped_electrons": {"of_the_highest_filled_level": "In with 4 O has 25% (and gains 0.72 e), In with 5 O has 11% (and gains 0.29 e)", "closest_of_those_metals": "In–In at 2.98 Å, against 3.37 in the perfect film"}, "from_the_chosen_site_Å": 1.11, "film's_change": {"furthest_move": "Zn by 2.00 Å", "move_over_0.5_Å": "1 Zn and 4 O", "bonds_broken": "2 In–O and 1 Zn–O", "bonds_made": "2 Ga–O and 3 Zn–O"}, "atoms_within_3.5_Å_xyz": "H 0.00 0.00 0.00; Ga 1.17 -0.98 -0.57; In -1.89 -1.18 -0.22; Zn -0.29 1.21 -1.93; O -0.20 -2.38 -0.71; O -2.02 0.09 1.51; O 2.51 0.24 0.41; O 1.13 -0.26 -2.35; O 0.32 2.53 -0.58; O -2.04 0.36 -1.62; O 0.99 -1.86 1.94; Ga 2.03 2.05 -0.04; In -0.85 -1.02 2.95; O 0.51 0.59 3.20; O -1.65 -2.53 1.50; Ga 0.05 -3.27 1.12; O 2.75 -1.98 -0.83; In 2.35 -0.31 2.56", "H's_wavenumbers_cm⁻¹": [1661, 973, 758], "trapped_electrons'_Kohn–Sham_level_eV": {"r²SCAN": -0.01, "HSE06": -0.48, "DD-PBE0": -1.29, "HISS": -0.87, "HSE06, relaxed": -0.69}, "formation_energy_eV": {"r²SCAN": 4.95, "HSE06": 4.59, "DD-PBE0": 4.26, "HISS": 4.75, "HSE06, relaxed": 4.53}, "of_which_the_images'_correction_in_r²SCAN_eV": 0.1, "to_add_for_a_free_energy_eV": {"for its O, against 0.2 bar of O₂": {"100 °C": -0.4}, "for its H, against 0.05 bar of H₂": {"100 °C": 0.33}, "note": "Those two gases can't be in equilibrium together. In H₂, water sets a far lower potential for O, which wasn't calculated."}}], "level_(+1/−1)_from_the_conduction_edge_eV": {"r²SCAN": 0.93, "HSE06": 0.71, "DD-PBE0": 0.33, "HISS": 0.47, "HSE06, relaxed": 0.67}, "stable_charge_at_the_conduction_edge,_before_any_hop": {"r²SCAN": "+1", "HSE06": "+1", "DD-PBE0": "+1", "HISS": "+1", "HSE06, relaxed": "+1"}, "those_methods_agree_on_it": true, "formation_energy_of_this_site's_vacancy_with_no_H,_before_any_settling_elsewhere,_by_charge_eV": {"+2": {"r²SCAN": 3.52, "HSE06": 3.74, "DD-PBE0": 4.62, "HISS": 4.96, "HSE06, relaxed": 3.77}, "0": {"r²SCAN": 3.77, "HSE06": 3.61, "DD-PBE0": 3.69, "HISS": 4.1, "HSE06, relaxed": 3.6}}, "energy_of_filling_it_from_H₂,_for_each_H,_with_electrons_at_the_conduction_edge_eV": {"from charge 0 to +1": {"r²SCAN": -0.68, "HSE06": -0.44, "DD-PBE0": -0.08, "HISS": -0.29, "HSE06, relaxed": -0.41}, "from charge +2 to +1": {"r²SCAN": -0.44, "HSE06": -0.57, "DD-PBE0": -1.01, "HISS": -1.15, "HSE06, relaxed": -0.58}}, "notes": ["At charge +1, the film doesn't go back once the defect is undone, but in r²SCAN stays 0.11 eV over where it began.", "At charge −1, in r²SCAN, the highest filled level lies over the conduction edge or within 0.3 eV of it, so in a larger cell the band may take its electrons.", "At charge −1, a start whose charge was trapped further off, and so doesn't count as this defect's, lay 0.3 eV lower in the search.", "At charge −1, a start in which the vacancy or its H went to another place or bonding lay 0.4 eV lower in the search."], "note_on_the_runs": "A run of rough relaxations has up to four, with the time of all and the steps of the longest.", "run_times": ["rough r²SCAN relaxations of a search, in our DFT code, 20 runs (168 atoms): 45 to 752 s each on 8 vCPUs (AMD EPYC, Intel Xeon).", "relaxations with a learned potential, and not DFT, 2 runs (168 atoms): 7 to 8 s each on one shared H100.", "rough r²SCAN relaxations of a search, in our DFT code, 47 runs (168 atoms): 83 to 1,744 s each on 4 vCPUs (AMD EPYC, AMD EPYC 9755, Intel Xeon).", "r²SCAN relaxation and single point, in our DFT code, 3 runs (168 atoms): 161 to 318 s each on 8 vCPUs (AMD EPYC, AMD EPYC 9755).", "single points in HSE06, DD-PBE0, HISS, with the search for lower states, in our DFT code, 2 runs (168 atoms): 39 to 50 s each on one H100.", "HSE06 relaxation and single point, in our DFT code, 2 runs (168 atoms): 23 to 27 s each on one H100.", "r²SCAN force constants by finite differences, in our DFT code, 3 runs (168 atoms): 176 to 305 s each on 8 vCPUs (AMD EPYC, AMD EPYC 9755).", "the molecule O₂ in each method, in our DFT code (2 atoms): 231 s on 8 vCPUs (AMD EPYC).", "the molecule H₂ in each method, in our DFT code (2 atoms): 114 s on 8 vCPUs (AMD EPYC).", "r²SCAN relaxation and single point, in our DFT code (168 atoms): 18 s on one H100.", "single points in HSE06, DD-PBE0, HISS, with the search for lower states, in our DFT code (168 atoms): 57 s on one H200.", "HSE06 relaxation and single point, in our DFT code (168 atoms): 29 s on one H200.", "single points in r²SCAN, HSE06, DD-PBE0, HISS, with the search for lower states, in our DFT code (168 atoms): 133 s on one H100.", "single points in HSE06, with the search for lower states, in our DFT code (168 atoms): 36 s on one H200."]}